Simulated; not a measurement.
{"formula": "AgVTeO6", "space_group": "P-31c", "property": "quasiparticle band gap", "method": {"name": "G₀W₀ from HSE06 with the DFT code's correction for the incomplete basis, without phonons or spin–orbit coupling, but for the values that name the coupling", "program": "The DFT code, with the basis correction from", "known_error": "In our tests on 25 compounds of Ti, V or Cr, G₀W₀ from HSE06 with the basis correction and the self-energy's diagonal alone missed 5 measured band gaps by 0.7 eV on average (by 19% in the median) and by 1.2 at worst, and was always too wide. It lay from 0 to 2.92 eV above the 20 measured optical gaps, which excitons can lower, and differed from them by 42% in the median. Spin–orbit coupling was left out of those tests."}, "notes": ["For the gap with spin–orbit coupling, each band edge is moved as the coupling moves it in r²SCAN."], "structure": {"cell": {"a": 5.098, "c": 10.062}, "sites": [["Ag", "2b", 0, 0, 0], ["V", "2c", "1/3", "2/3", 0.25], ["Te", "2d", "2/3", "1/3", 0.25], ["O", "12i", 0.0067, 0.3863, 0.1445]], "relaxed_in": "r²SCAN", "starting_structure": "a calculated one from the Alexandria database"}, "values": {"band_gap_eV": 1.45, "gap_type": "indirect", "valence_top_at": "M", "conduction_bottom_at": "Γ", "least_direct_gap_eV": 1.72, "least_direct_gap_at": "Γ", "numerical_error_eV": 0.25, "quasiparticle_weight_at_valence_top": 0.72, "quasiparticle_weight_at_conduction_bottom": 0.73, "gap_between_the_same_states_in_HSE06_eV": 1.11, "gap_between_the_same_states_with_bare_exchange_eV": null, "band_gap_with_spin_orbit_eV": 1.43, "least_direct_gap_with_spin_orbit_eV": 1.69}, "ground_state": {"method": "r²SCAN", "program": "dft", "energy_above_hull_meV_per_atom": 36, "band_gap_eV": 0.16, "band_gap_with_spin_orbit_eV": 0.15, "magnetic_order": "none"}, "notes_on_the_results": {"notes": ["On 75 k-points, with the screening and the empty bands cut off at 100 eV, G₀W₀'s gap is an unconverged 1.35 eV between the final edge states. Extrapolating the mesh, from 32 and 75 points, changes that by 0.00 eV. The DFT code's own correction for the incomplete basis, taken from two further runs on that finer mesh, one without it and one with it and with the program's own choice of bands and screening cutoff, changes it by +0.10 eV. An edge lies between the mesh's points, where the correction is interpolated. The numerical error is about ±0.25 eV, mostly from the basis. The basis's share of that error isn't measured for this crystal, but is taken as 40% of the correction, and at least 0.25 eV.", "An edge lies at a k-point that only the coarser mesh has, so the gap with bare exchange isn't given.", "The compact d levels of Ag and V converge very slowly with the basis in GW, so where they form a band edge, the gap rests on the DFT code's correction for that basis, and may be off by a few tenths of an eV. Its accuracy isn't established for V, where the error may be larger.", "Spin–orbit coupling changes r²SCAN's gap by under 0.02 eV.", "With the coupling, r²SCAN's least direct gap is 0.39 eV. Its bands are taken not to be inverted, since the states on the gap's two sides don't exchange their weights on the elements.", "As is usual, this G₀W₀ takes only the self-energy's diagonal, and linearises the quasiparticle equation. The weights Z are from the runs without the basis correction.", "The DFT code gives the quasiparticle levels and their correction for the basis, and our own scripts extrapolate them in k-points and interpolate them onto a denser mesh of k-points."]}, "run_times": {"this_property": ["G₀W₀@HSE06 quasiparticle energies with their ground state (18 atoms, 32 k-points, 598 bands, 100 eV screening cutoff): 44 s on 16 vCPUs (Intel Xeon).", "G₀W₀@HSE06 quasiparticle energies with their ground state (18 atoms, 75 k-points, 598 bands, 100 eV screening cutoff): 61 s on 60 vCPUs (Intel Xeon).", "r²SCAN single point with band energies, 2 runs (18 atoms): 8 s (75 k-points, bands at 9 k-points) and 13 s (108 k-points, bands at 11 k-points) on 4 vCPUs.", "G₀W₀@HSE06 quasiparticle energies without the basis correction, with their ground state (18 atoms, 75 k-points, 598 bands, 100 eV screening cutoff): 2.2 min on 4 vCPUs (Intel Xeon).", "G₀W₀@HSE06 quasiparticle energies with the basis correction, with their ground state (18 atoms, 75 k-points, 402 bands, 100 eV screening cutoff): 2.3 min on 4 vCPUs (Intel Xeon).", "r²SCAN+SOC single point with band energies, 2 runs (18 atoms, 75 k-points): 18 s (bands at 9 k-points) and 21 s (with a search for the band edges over many further k-points) on 16 vCPUs (Intel Xeon).", "Together these used 1.7 vCPU-hours."]}}